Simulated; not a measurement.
{"material": "LaRh3", "space_group": "R-3m (166)", "method": "Plane-wave PAW DFT in our DFT code, on a perfect, fully ordered crystal, which may really be disordered, or stable only at another pressure or temperature. The main method, r²SCAN, relaxed it at 0 K within its space group, and searched its primitive cell for a lower electronic or magnetic state. Its Fermi surface is in r²SCAN, PBEsol, LAK (the meta-GGA of Lebeda, Aschebrock and Kümmel), HSE06 and r²SCAN with spin–orbit coupling, all from that structure and any moments, with no further search. Spin–orbit coupling is left out unless it's named. The interpolated bands were cut into sheets at a row of energies, for a thermal mean at 295 K, and Chambers's formula was summed over the electrons' semiclassical orbits on them, without magnetic breakdown. Except in any section on phonons, the scattering isn't calculated. Every state is assumed to have either the same mean free path λ or the same relaxation time, whose size then cancels from the weak-field Hall coefficient. In r²SCAN, PBEsol, LAK, HSE06 and r²SCAN with spin–orbit coupling the sheets are the program's coarser ones, since the run with the usual ones failed. The Hall tensors for assumed scattering in r²SCAN, PBEsol, LAK, HSE06 and r²SCAN with spin–orbit coupling, at 295 K, and any bands' parts of them, come instead from further runs, in which our own code summed the weak-field limit of Chambers's formula over the sheets' triangles, with no orbits. Those sheets were cut at the usual accuracy, though in PBEsol without the program's optional refinement.", "definitions": "The Hall tensor R is that of E = (R B) × J, and is negative for electrons. Its mean is a third of its trace. The Hall density is 1/|eR|, from that mean, and counts the carriers only for a single round pocket. ρλ is the resistivity times an equal path, and its mean is that of the mean conductivity. The Hall mobility is the size of the mean R over the mean resistivity, so in an anisotropic metal it mixes directions. It's left out where the anisotropy is extreme, or puts it above the mobility for every choice of axes. The ballistic conductance is per area of the named plane. x lies along a, y in the plane of a and b, and z at right angles to both.", "tests": "Our tests, as shares of a Hall tensor's largest component (or of 0.5e-10 m³/C, if that is more), for assumed scattering: in the main method, finer meshes and sheets moved about 4,000 metals' tensors at 0 K by a median 0.3%, about one in 100 by over 10%, and the worst by 56%. Our own sum over the triangles stands in for the orbits where the usual sheets failed, where ρλ differs over tenfold between directions, or where the tensors at 0 and 295 K lie very far apart. In PBEsol, VASP with BoltzTraP2 repeated 131 cells of up to 8 atoms within a median 2.5% for equal paths and 5% for equal times, though a tenth were over about 20% off, and the worst 73%. The finer settings moved the mean transverse magnetoresistance at 100 T nm by a median 0.3% of itself and up to 20%, where it's over 0.001%. HSE06's k-mesh is twice as coarse as the others', and neither it nor the phonons' meshes were tested.", "lab_check": "Our Hall coefficients missed their lab check, which was fixed beforehand for equal paths. In 15 nonmagnetic compounds at room temperature, two of them silicides and none an aluminide, the main method's differed from the measured ones by a median 59%, with one sign wrong, and 5 of 14 elements' signs were wrong too. For equal times the compounds' differed by 57%, with no sign wrong. With the phonons' own scattering they differed by 39%, with no sign wrong, in the 14 that gave a value. Most of the measurements are of films or were read off figures, and three doubtful ones were left out. Other studies of three of our worst misses, which we looked for only afterwards, differ from those used by up to tenfold and lie nearer to ours, so these figures may overstate our errors up to twofold.", "series": ["The La–Rh system: Hall coefficients"], "doubts": ["Some of these results are doubtful; see the notes after them."], "with_the_phonons'_scattering": "Its phonons weren't calculated, so its stability is unchecked too.", "Hall_coefficient_at_295_K_for_assumed_scattering_1e-10_m3_C": {"r²SCAN": {"equal_mean_free_paths": {"field along a": 0.201, "field along c": 0.901, "mean": 0.434}, "equal_relaxation_times": {"field along a": 1.1, "field along c": 1.64, "mean": 1.28}}, "PBEsol": {"equal_mean_free_paths": {"field along a": 0.243, "field along c": 0.821, "mean": 0.436}, "equal_relaxation_times": {"field along a": 1.2, "field along c": 1.77, "mean": 1.39}}, "LAK": {"equal_mean_free_paths": {"field along a": 0.176, "field along c": 1.09, "mean": 0.481}, "equal_relaxation_times": {"field along a": 0.896, "field along c": 1.68, "mean": 1.16}}, "HSE06": {"equal_mean_free_paths": {"field along a": 0.445, "field along c": 1.1, "mean": 0.662}, "equal_relaxation_times": {"field along a": 0.446, "field along c": 1.66, "mean": 0.852}}, "r²SCAN with spin–orbit coupling": {"equal_mean_free_paths": {"field along a": 0.265, "field along c": 0.81, "mean": 0.447}, "equal_relaxation_times": {"field along a": 1.55, "field along c": 2.35, "mean": 1.81}}}, "its_mean_for_equal_paths": {"sign": "All 5 methods with a value have it positive, though they share that assumption.", "range_across_methods_1e-10_m3_C": 0.228, "as_percent_of_their_mean_size": 46.0}, "from_that_mean": {"r²SCAN": {"sign": "as of holes", "Hall_density_1e22_per_cm3": 14.4, "Hall_density_per_atom": 2.6, "Hall_mobility_for_each_nm_of_path_cm2_V_s": 0.362}, "PBEsol": {"sign": "as of holes", "Hall_density_1e22_per_cm3": 14.3, "Hall_density_per_atom": 2.59, "Hall_mobility_for_each_nm_of_path_cm2_V_s": 0.358}, "LAK": {"sign": "as of holes", "Hall_density_1e22_per_cm3": 13.0, "Hall_density_per_atom": 2.35, "Hall_mobility_for_each_nm_of_path_cm2_V_s": 0.406}, "HSE06": {"sign": "as of holes", "Hall_density_1e22_per_cm3": 9.43, "Hall_density_per_atom": 1.7, "Hall_mobility_for_each_nm_of_path_cm2_V_s": 0.559}, "r²SCAN with spin–orbit coupling": {"sign": "as of holes", "Hall_density_1e22_per_cm3": 14.0, "Hall_density_per_atom": 2.53, "Hall_mobility_for_each_nm_of_path_cm2_V_s": 0.354}}, "by_band_in_r²SCAN_for_equal_paths": {"about": "The bands near the Fermi level, upwards in energy, but for those with next to no part. Two that a screw axis sticks together on a face of the zone count as one.", "bands": [{"percent_of_the_conductivity": 7.5, "part_of_the_mean_Hall_coefficient_1e-10_m3_C": 1.12}, {"percent_of_the_conductivity": 19.7, "part_of_the_mean_Hall_coefficient_1e-10_m3_C": 0.376}, {"percent_of_the_conductivity": 20.8, "part_of_the_mean_Hall_coefficient_1e-10_m3_C": 0.538}, {"percent_of_the_conductivity": 31.0, "part_of_the_mean_Hall_coefficient_1e-10_m3_C": 0.003}, {"percent_of_the_conductivity": 20.9, "part_of_the_mean_Hall_coefficient_1e-10_m3_C": -1.58}, {"percent_of_the_conductivity": 0.0, "part_of_the_mean_Hall_coefficient_1e-10_m3_C": -0.022}]}, "magnetoresistance": {"about": "The rise of the resistivity in a field, in % and to no finer than 0.001, for equal paths. It depends only on the field times the path. A mean is over fields and currents along x, y and z. These values have no lab check.", "transverse_mean": {"r²SCAN": {"100 T nm": 3.0, "1000 T nm": 64.0}, "PBEsol": {"100 T nm": 3.1, "1000 T nm": 66.0}, "LAK": {"100 T nm": 3.0, "1000 T nm": 63.0}, "HSE06": {"100 T nm": 2.9, "1000 T nm": 61.0}, "r²SCAN with spin–orbit coupling": {"100 T nm": 2.5, "1000 T nm": 62.0}}, "longitudinal_mean": {"r²SCAN": {"100 T nm": 1.3, "1000 T nm": 22.0}, "PBEsol": {"100 T nm": 1.4, "1000 T nm": 23.0}, "LAK": {"100 T nm": 1.3, "1000 T nm": 21.0}, "HSE06": {"100 T nm": 1.2, "1000 T nm": 20.0}, "r²SCAN with spin–orbit coupling": {"100 T nm": 1.0, "1000 T nm": 20.0}}, "in_r²SCAN_at_100_T_nm": {"field along x": {"current along x": 1.3, "current along y": 2.6, "current along z": 4.2}, "field along y": {"current along x": 2.6, "current along y": 1.4, "current along z": 4.2}, "field along z": {"current along x": 2.3, "current along y": 2.3, "current along z": 1.3}}}, "Fermi_surface": {"r²SCAN": {"rho_lambda_1e-16_ohm_m2": {"along a": 11.3, "along c": 13.7, "mean": 12.0}, "mean_speed_1e5_m_s": 3.31, "ballistic_conductance_1e15_S_m2": {"(0001)": 0.527, "(10-10)": 0.625, "(11-20)": 0.641, "(10-11)": 0.621}}, "PBEsol": {"rho_lambda_1e-16_ohm_m2": {"along a": 11.4, "along c": 14.1, "mean": 12.2}, "mean_speed_1e5_m_s": 2.97, "ballistic_conductance_1e15_S_m2": {"(0001)": 0.521, "(10-10)": 0.622, "(11-20)": 0.637, "(10-11)": 0.616}}, "LAK": {"rho_lambda_1e-16_ohm_m2": {"along a": 11.1, "along c": 13.7, "mean": 11.8}, "mean_speed_1e5_m_s": 3.53, "ballistic_conductance_1e15_S_m2": {"(0001)": 0.53, "(10-10)": 0.633, "(11-20)": 0.65, "(10-11)": 0.629}}, "HSE06": {"rho_lambda_1e-16_ohm_m2": {"along a": 11.2, "along c": 13.3, "mean": 11.8}, "mean_speed_1e5_m_s": 4.55, "ballistic_conductance_1e15_S_m2": {"(0001)": 0.535, "(10-10)": 0.628, "(11-20)": 0.646, "(10-11)": 0.626}}, "r²SCAN with spin–orbit coupling": {"rho_lambda_1e-16_ohm_m2": {"along a": 11.8, "along c": 14.8, "mean": 12.6}, "mean_speed_1e5_m_s": 3.14, "ballistic_conductance_1e15_S_m2": {"(0001)": 0.502, "(10-10)": 0.599, "(11-20)": 0.613, "(10-11)": 0.594}}}, "at_0_K": {"Hall_coefficient_1e-10_m3_C": {"r²SCAN": {"equal_mean_free_paths": {"field along a": 0.241, "field along c": 1.11, "mean": 0.53}, "equal_relaxation_times": {"field along a": 1.02, "field along c": 1.42, "mean": 1.16}}}, "largest_change_of_a_component_with_finer_meshes_and_sheets_in_r²SCAN": {"equal_mean_free_paths": {"1e-10_m3_C": 0.001, "percent_of_the_largest_component": 0.1}, "equal_relaxation_times": {"1e-10_m3_C": 0.006, "percent_of_the_largest_component": 0.4}}}, "copper_calculated_likewise": {"Hall_coefficient_at_295_K_1e-10_m3_C": {"with_the_phonons'_scattering": {"r²SCAN": -0.399, "PBEsol": -0.389, "RPBE": -0.477}, "equal_mean_free_paths": {"r²SCAN": -0.357, "PBEsol": -0.358, "LAK": -0.35, "HSE06": -0.375}, "equal_relaxation_times": {"r²SCAN": -0.452, "PBEsol": -0.453, "LAK": -0.444, "HSE06": -0.472}}, "transverse_magnetoresistance_at_100_T_nm_percent": {"r²SCAN": 0.027, "PBEsol": 0.027, "LAK": 0.027, "HSE06": 0.028}}, "structure_in_r²SCAN": {"conventional_cell": {"lengths_A": [5.3183, 5.3183, 26.582], "angles_deg": [90.0, 90.0, 120.0]}, "primitive_vectors_A": [[2.6592, 1.5353, 8.8607], [-2.6592, 1.5353, 8.8607], [0.0, -3.0705, 8.8607]], "fractional_sites": [["La", 0.0, 0.0, 0.0], ["La", 0.1383, 0.1383, 0.1383], ["La", 0.8617, 0.8617, 0.8617], ["Rh", 0.5, 0.5, 0.5], ["Rh", 0.3324, 0.3324, 0.3324], ["Rh", 0.6676, 0.6676, 0.6676], ["Rh", 0.4201, 0.9175, 0.4201], ["Rh", 0.4201, 0.4201, 0.9175], ["Rh", 0.9175, 0.4201, 0.4201], ["Rh", 0.5799, 0.0825, 0.5799], ["Rh", 0.0825, 0.5799, 0.5799], ["Rh", 0.5799, 0.5799, 0.0825]]}, "notes_on_the_results": {"doubts": ["In HSE06 the program warned of a possible lower state, with a gap or unpaired spins, though true metals can get that warning too. None was searched for.", "In r²SCAN its bands' parts of the mean Hall coefficient for equal paths nearly cancel, so unequal scattering could change even its sign."]}, "run_times": ["r²SCAN relaxation of the crystal, with a search for lower electronic states, in our DFT code (12 atoms): 437 s on 32 vCPUs (AMD EPYC).", "r²SCAN Fermi sheets at 295 K, with their orbits in a magnetic field, in our DFT code, in which at least one calculation stopped for want of memory: 208 s on 16 vCPUs (AMD EPYC).", "r²SCAN Fermi sheets at 295 K, with their orbits in a magnetic field, in our DFT code (12 atoms): 119 s on 16 vCPUs (AMD EPYC).", "r²SCAN Fermi sheets at 0 K, with their orbits in a magnetic field, in our DFT code, 2 runs (12 atoms): 122 to 270 s each on 16 vCPUs (AMD EPYC 9755).", "PBEsol Fermi sheets at 295 K, with their orbits in a magnetic field, in our DFT code, in which at least one calculation stopped for want of memory: 128 s on 16 vCPUs (AMD EPYC 9R45).", "PBEsol Fermi sheets at 295 K, with their orbits in a magnetic field, in our DFT code (12 atoms): 70 s on 16 vCPUs (AMD EPYC).", "LAK Fermi sheets at 295 K, with their orbits in a magnetic field, in our DFT code, in which at least one calculation stopped for want of memory: 263 s on 16 vCPUs (AMD EPYC 9755).", "LAK Fermi sheets at 295 K, with their orbits in a magnetic field, in our DFT code (12 atoms): 169 s on 16 vCPUs (Intel Xeon).", "HSE06 Fermi sheets at 295 K, with their orbits in a magnetic field, in our DFT code, in which at least one calculation stopped for want of memory: 356 s on 16 vCPUs (Intel Xeon).", "HSE06 Fermi sheets at 295 K, with their orbits in a magnetic field, in our DFT code (12 atoms): 199 s on 16 vCPUs (Intel Xeon).", "r²SCAN with spin–orbit coupling Fermi sheets at 295 K, with their orbits in a magnetic field, in our DFT code, in which at least one calculation stopped for want of memory: 1,076 s on 16 vCPUs (Intel Xeon).", "r²SCAN with spin–orbit coupling Fermi sheets at 295 K, with their orbits in a magnetic field, in our DFT code (12 atoms): 831 s on 16 vCPUs (Intel Xeon).", "r²SCAN Fermi sheets at 295 K, for the sum over their triangles, in our DFT code (12 atoms): 743 s on 16 vCPUs (Intel Xeon).", "PBEsol Fermi sheets at 295 K, for the sum over their triangles, in our DFT code (12 atoms): 180 s on 16 vCPUs (Intel Xeon).", "LAK Fermi sheets at 295 K, for the sum over their triangles, in our DFT code, 2 runs (12 atoms): 141 to 960 s each on 16 vCPUs (Intel Xeon).", "HSE06 Fermi sheets at 295 K, for the sum over their triangles, in our DFT code, 2 runs (12 atoms): 787 to 1,181 s each on 16 vCPUs (AMD EPYC, Intel Xeon).", "r²SCAN with spin–orbit coupling Fermi sheets at 295 K, for the sum over their triangles, in our DFT code, in which at least one calculation stopped for want of memory, 2 runs: 530 to 694 s each on 16 vCPUs (Intel Xeon).", "r²SCAN with spin–orbit coupling Fermi sheets at 295 K, for the sum over their triangles, in our DFT code, 2 runs (12 atoms): 271 to 1,162 s each on 32 vCPUs (AMD EPYC, Intel Xeon)."]}